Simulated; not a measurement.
{"formula": "Sc6C3S2", "space_group": "C2/m", "property": "magnetic ground state among collinear orders", "method": {"name": "r²SCAN", "program": "dft", "known_error": "On metals with no moment on V to Ni or in an f shell in our tests, it told rightly whether a magnet has a net moment or is an antiferromagnet in 4 of 7, gave moments to 7 of 18 that have no magnetic order, and made weak magnets' moments several times too large. Its competing phases and elements may have used one too. Put on one zero, their energies agreed within 0.13 meV per atom in nine of ten, but about one magnetic run in fifty ended in another state."}, "caution": "Some of these results are doubtful; see the notes after them.", "structure": {"cell": {"a": 5.908, "b": 10.226, "c": 6.244, "beta": 108.48}, "sites": [["Sc", "4i", 0.2598, 0, 0.8006], ["Sc", "8j", 0.2315, 0.1701, 0.2051], ["C", "2a", 0, 0, 0], ["C", "4g", 0, 0.3327, 0], ["S", "4h", 0, 0.1661, 0.5]], "relaxed_in": "r²SCAN", "starting_structure": "a calculated one from the Alexandria database"}, "values": {"magnetic_order": "ferromagnetic", "kind_of_order_is_decided_in_this_method": false, "net_moment_μB_per_formula_unit": 0.78, "magnetisation_T": 0.051, "spin_polarisation_at_fermi_level_percent": -26, "list_of_orders": [{"order": "parallel spins", "energy_meV_per_magnetic_atom": 0}, {"order": "no moments", "energy_meV_per_magnetic_atom": 15.3}]}, "ground_state": {"method": "r²SCAN", "program": "dft", "energy_above_hull_meV_per_atom": 0}, "notes_on_the_results": {"notes": ["By their coarse meshes of k-points, the list's energies can be several meV off.", "The polarisation is averaged over about 0.1 eV, and is negative since it favours the minority spin.", "The magnetic order is undecided, since a rougher run with opposed spins, which are slight within the atomic spheres, ended near or below parallel spins and wasn't followed up. The values are for the lowest of the other states. The pairs that S bridges at over 140° are Sc–S–Sc at 5.25 Å (178°). The moment lies between the atoms. DFT often gives a metal weak moments that the real one lacks, so this one's may not be real.", "No state is clearly lower than this one, of those found from seven collinear starts. The list's distances and energies, per Sc, are from rougher runs with fewer k-points, on the structure relaxed from parallel spins. With the two compared states relaxed and with the full k-points, the best other state lies 10.9 meV per Sc higher. Most of the moment lies outside the spheres of the atoms that count as magnetic, so these energies aren't couplings between those atoms' spins. One rougher run, whose opposed spins are slight within the atomic spheres, ended 1.7 meV per Sc above parallel spins, and isn't counted among the other states. So parallel spins may lead by less or not at all."]}}